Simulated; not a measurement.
{"step": "CHCHCHCCH* → CHCCH* + C2H2*", "face": "CoSi₂(110)", "about": "Part of a network of reactions for the thermal atomic layer deposition of CoSi2 on itself. The slab was cut from the crystal at rev-vdW-DF2's lattice (a = 5.349 Å), and is 7.6 Å thick, with its lowest 60% of atoms held and Co and Si outermost. In rev-vdW-DF2 its surface energy is 16% above that of the lowest face that was tried, (111), at chemical potentials midway between those of the film's equilibria with its two neighbouring solids. In rev-vdW-DF2's tests of this slab with Cl, CO and an adatom, a finer k-mesh than the energies' moved an energy of adsorption by up to 0.03 eV (1.8%), a wider cell (where the site was the same) by 0.02 eV (1.3%), and more held layers by 0.03 eV (1.8%), where the percentages are of those energies' mean size.", "method": "Plane-wave PAW DFT in our DFT code. rev-vdW-DF2 made the structures and vibrations, from starts that learned potentials proposed, and r²SCAN+rVV10, optB88-vdW and RPBE are single points on those structures. optB88-vdW is close kin to rev-vdW-DF2, so their agreement shows little, and RPBE has no dispersion, so it binds large fragments too weakly. A star marks what is adsorbed. Each fragment is alone in its cell on a clean face, where a film that grows is crowded and rough. Energies are electronic, with no zero-point energy unless they say so. The slab is Co30Si60, with its lowest 54 atoms held, in a cell of 1.21 nm² by 25 Å, with a dipole correction. Its k-mesh is 2×2 shifted for structures and 3×3 shifted for energies, which are extrapolated from a Gaussian smearing of 0.2 eV. Each energy had a search for lower electronic states. rev-vdW-DF2's also tested for a magnet, and the other methods have spin only where it found one. Wavenumbers are with the slab held still, so by the reduced mass the stretch of a bond to one of its atoms is too low, by up to about half where that atom is much the lighter. Reactants and products are each at their lowest found, and apart, from runs that aren't among those timed here. Atoms count as bonded within 1.22 times the sum of their covalent radii plus 0.1 Å, and hollows of different stacking aren't told apart.", "search": "The learned potential PET-MAD began 18 scans and 40 guesses with the bonds half made, and refined the lowest, which it also tried at 24 other places. Another learned potential climbed from 32 copies of the lowest tops. DFT tried 3 of the lowest paths, and a lower one may exist. Moves between sites and conformers are taken to be faster than the step. One calculator jumped between all these structures, which is the likely cause of any warning on its trajectory's energy.", "known_errors": ["Against 15 barriers of small molecules on Ru, Rh, Ir and NiAl, derived from measurements (three are those of functionals that match molecular beams, one of them RPBE), the mean absolute error was 0.41 eV (46% of the mean size) in rev-vdW-DF2, 0.50 (55%) in r²SCAN+rVV10, 0.35 (39%) in optB88-vdW and 0.16 (18%) in RPBE. On average rev-vdW-DF2 put the 7 from the gas 0.56 eV (77%) too low, the 5 splittings on the surface 0.29 eV (31%) too low and the 3 recombinations 0.28 eV (22%) too high. In rev-vdW-DF2, 29 differences between them of over 0.2 eV (0.87 on average) were 58% off, and 86% had the right sign. So rev-vdW-DF2 missed our pass mark (0.2 eV and 25%, with differences under 50% off and 85% right in sign). RPBE met it. Trends between faces are barely tested. No measured case had a halogen, a precursor or a large ligand, or was on Mo or a silicide.", "A random 162 steps were searched again on PET-MAD alone, about three times as hard and from another seed. In rev-vdW-DF2 its top was over 0.1 eV lower (about 14% of a typical barrier) in 24, and that much higher in 11. Only 10 of the lower ones were converged saddles that lead to the products, and those were at most 0.5 eV lower.", "As a test of the program alone, VASP made r²SCAN+rVV10 single points on the same structures for 1099 steps of smaller fragments without spin. Its barriers differed from our DFT code's by a mean 0.004 eV (0.6% of their mean size), and by at most 0.03."], "outcome": "The top is a saddle that was converged on DFT's forces, with a negative curvature along its mode. DFT relaxations from its two sides gave the structures before and after it. Those could stop at 0.05 eV/Å, so either may be a shelf and no true minimum.", "top_above_the_reactants_eV": {"rev-vdW-DF2": 1.71, "r²SCAN+rVV10": 1.77, "optB88-vdW": 1.75, "RPBE": 1.8, "range": "0.09 eV, 5% of their mean size (0.06 eV without RPBE)"}, "reaction_energy_eV": {"rev-vdW-DF2": 0.77, "r²SCAN+rVV10": 0.72, "optB88-vdW": 0.77, "RPBE": 0.64, "range": "0.13 eV, 18% of their mean size (0.05 eV without RPBE)", "signs": "agree"}, "rates": {"about": "By transition-state theory, at kT/h over the highest in free energy of the top and the two sides, with no tunnelling, diffusion or count of equivalent paths. Where two fragments meet, a constant is per site, and is to be multiplied by both coverages. The adsorbate's atoms vibrate harmonically on a rigid slab, with imaginary modes and those under 50 cm⁻¹ raised to that, which understates the entropy of what is loosely bound.", "°C": [200, 300, 400], "forward": {"rev-vdW-DF2_zero_point_change_to_the_top_eV": -0.11, "rev-vdW-DF2_prefactor_over_the_top_at_300_°C_per_s": "4.0e+12", "log10_rate_constant_per_s": {"rev-vdW-DF2": [-4.5, -1.5, 0.7], "r²SCAN+rVV10": [-5.1, -2.0, 0.2], "optB88-vdW": [-4.9, -1.8, 0.4], "RPBE": [-5.5, -2.3, 0.0], "range": [1.0, 0.8, 0.7], "range_without_RPBE": [0.6, 0.5, 0.5]}}, "backward": {"rev-vdW-DF2_zero_point_change_to_the_top_eV": -0.02, "rev-vdW-DF2_prefactor_over_the_top_at_300_°C_per_s": "2.8e+12", "log10_rate_constant_per_s": {"rev-vdW-DF2": [2.7, 4.4, 5.6], "r²SCAN+rVV10": [1.6, 3.5, 4.8], "optB88-vdW": [2.3, 4.1, 5.3], "RPBE": [0.3, 2.4, 3.9], "range": [2.4, 2.0, 1.7], "range_without_RPBE": [1.1, 0.9, 0.8]}}}, "in_rev-vdW-DF2": {"apart": {"CHCHCHCCH*": "C to 1 Co and 1 Si (×2); C to 1 Si; C to 1 Co (×2)", "C2H2*": "C to 1 Co and 1 Si (×2)", "CHCCH*": "C to 1 Co and 1 Si (×2); C to 1 Si"}, "along_the_path": {"before": {"eV_against_the_top_on_the_structures_mesh": -1.4, "parting_C4–C6_Å": 1.38, "bonded": "C to 1 Co and 1 Si (×3)"}, "top": {"eV_against_the_top_on_the_structures_mesh": 0.0, "parting_C4–C6_Å": 2.19, "bonded": "C to 1 Co and 1 Si (×4); C to 1 Si"}, "after": {"eV_against_the_top_on_the_structures_mesh": -0.59, "parting_C4–C6_Å": 3.3, "bonded": "C to 1 Co and 1 Si (×5)"}}, "at_the_top": {"bonds_to_the_slab_Å": {"C1–Si(s)": [1.9], "C1–Co(s)": [2.0], "C3–Si(s)": [1.89], "C3–Co(s)": [1.93], "C4–Si(s)": [1.99], "C4–Co(s)": [2.23], "C6–Si(s)": [1.96], "C8–Si(s)": [1.88], "C8–Co(s)": [2.03]}, "own_bonds_Å": {"C1–H2": 1.1, "C1–C3": 1.47, "C3–C4": 1.46, "C4–H5": 1.1, "C6–H7": 1.1, "C6–C8": 1.44, "C8–H9": 1.1}, "bader_charge_e": -3.4, "bader_charges_e": {"C1": -0.8, "H2": 0.06, "C3": -0.75, "C4": -0.58, "H5": 0.04, "C6": -0.61, "H7": 0.04, "C8": -0.83, "H9": 0.04}, "work_function_eV": {"clean": 5.09, "with_it": 4.61}, "d_band_centre_of_the_bonded_atoms_when_clean_eV": -1.17, "largest_move_of_a_slab_atom_Å": 0.44, "wavenumbers_cm-1": "402i 176 327 356 367 424 449 464 523 574 587 672 735 756 857 928 1019 1048 1069 1128 1146 1160 1217 2930 2946 2982 3034", "structure_Å": "C1 0.00 0.00 1.60; H2 -0.65 0.36 2.41; C3 1.30 0.61 1.31; C4 1.36 2.07 1.45; H5 0.88 2.45 2.36; C6 3.42 2.83 1.46; H7 3.34 3.33 2.44; C8 4.34 1.73 1.44; H9 4.77 1.42 2.41; Co(s) 0.04 1.09 -0.07; Si(s) -0.39 -1.38 0.36; Si(s) 2.18 -0.41 -0.01; Si(s) 0.83 3.23 -0.08; Si(s) 3.42 4.13 0.00; Co(s) 5.39 2.85 0.12; Si(s) 4.71 0.53 0.05"}}, "run_times": ["a search for a fragment's poses with the learned potential PET-MAD (99 atoms): 1,229 s on 16 vCPUs (Intel Xeon).", "a search for a step's saddles with the learned potential PET-MAD (99 atoms): 1,546 s on 16 vCPUs (Intel Xeon).", "rev-vdW-DF2 search for a saddle and its ends in our DFT code, with the learned potential PET-MAD choosing the steps, 2 runs (99 atoms): 782 to 1,318 s each on 16 vCPUs (Intel Xeon).", "rev-vdW-DF2 relaxation of a slab in our DFT code (90 atoms): 25 s on 16 vCPUs (AMD EPYC).", "rev-vdW-DF2 single point on a slab in our DFT code, with a search for lower electronic states, 3 runs (90 to 99 atoms): 59 to 470 s each on 16 vCPUs (AMD EPYC, Intel Xeon).", "r²SCAN+rVV10 single point on a slab in our DFT code, with a search for lower electronic states, 2 runs (90 to 99 atoms): 132 to 170 s each on 16 vCPUs (AMD EPYC).", "optB88-vdW single point on a slab in our DFT code, with a search for lower electronic states, 2 runs (90 to 99 atoms): 62 to 154 s each on 16 vCPUs (AMD EPYC, Intel Xeon).", "RPBE single point on a slab in our DFT code, with a search for lower electronic states, 2 runs (90 to 99 atoms): 30 to 38 s each on 16 vCPUs (AMD EPYC).", "searches for saddles and their ends with a learned potential, and not DFT (99 atoms): 32 s on one shared H100.", "rev-vdW-DF2 force constants of an adsorbate by finite differences in our DFT code, 2 runs (99 atoms): 792 to 898 s each on 16 vCPUs (Intel Xeon)."]}